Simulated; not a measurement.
{"formula": "Ba3Pt2", "space_group": "R-3m", "property": "plasma frequency and Fermi velocity", "method": {"name": "r²SCAN+rVV10", "program": "The DFT code and BoltzTraP2 26.3.1", "known_error": "In our tests on 28 metals, its plasma frequencies missed the measured ones by 13% in the median and were mostly too high, most of all in the magnets Fe and FeSn, at 1.7 and 2.6 times the measured."}, "notes": ["BoltzTraP2 interpolated the bands from 306 irreducible k-points. The sums over the Fermi surface are at 300 K, without spin–orbit coupling. The plasma frequency is Drude's, unscreened. All electrons are taken to have one mean free path λ, which isn't calculated. Correlations that make electrons heavier are left out."], "caution": "The crystal's structure or ground state is in some doubt; see the notes after the results.", "values": {"plasma_frequency_eV": 2.54, "rms_fermi_velocity_1e5_m_per_s": 5.29, "resistivity_times_mean_free_path_1e-16_ohm_m2": 40.7, "lowest_plasma_frequency_eV": 2.51, "highest_plasma_frequency_eV": 2.56, "resistivity_times_mean_free_path_along_best_axis_1e-16_ohm_m2": 40.6, "resistivity_times_mean_free_path_along_worst_axis_1e-16_ohm_m2": 40.7}, "structure": {"cell": {"a": 4.519, "c": 33.734}, "sites": [["Ba", "3a", 0, 0, 0], ["Ba", "6c", 0, 0, 0.2301], ["Pt", "6c", 0, 0, 0.3892]], "relaxed_in": "r²SCAN+rVV10", "starting_structure": "a calculated one from the Alexandria database"}, "ground_state": {"method": "r²SCAN+rVV10", "program": "dft", "energy_above_hull_meV_per_atom": 47, "magnetic_order": "none"}, "notes_on_the_results": {"notes": ["The plasma frequency is 2.56 eV in the ab plane and 2.51 along c, with a root mean square of 2.54. On their own k-mesh, these sums have 0.35 states per eV and atom at the Fermi level.", "The resistivity times λ is 40.7 × 10⁻¹⁶ Ω m² in the ab plane and 40.6 along c, with a harmonic mean of 40.7.", "The remaining notes are on the crystal's structure and ground state.", "The crystal lies 47 meV per atom above another structure of this formula, one built by analogy with a form of Sr₃Pt₂, in space group R-3."]}, "run_times": {"this_property": ["r²SCAN+rVV10 single point with band energies (5 atoms, 338 k-points, bands at 49 k-points): 22 s on 4 vCPUs (Intel Xeon).", "r²SCAN+rVV10 single point with band energies, 4 runs (5 atoms, 338 k-points): from 8 s (bands at 320 k-points) to 22 s (bands at 306 k-points) on 16 vCPUs, summing to 57 s.", "BoltzTraP2, band interpolation and Boltzmann transport, 3 runs (5 atoms, 2 bands): from 2 s (49 irreducible k-points) to 3 s (306 irreducible k-points) on 4 vCPUs, summing to 7 s.", "Together these used 17 vCPU-minutes."]}}